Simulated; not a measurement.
{"formula": "Tl2CdSnSe4", "space_group": "I-42m", "property": "the band gap in LAK, TASK, mTASK or HLE17, semilocal stand-ins for a hybrid", "method": {"name": "a meta-GGA made for gaps, starting from the crystal as relaxed in r²SCAN+rVV10", "program": "VASP 6.6.1", "settings": {"functional": "HLE17"}, "run_in": "HLE17", "in_general": "Each meta-GGA is self-consistent on the ground state's structure and magnetic order, without spin–orbit coupling. Against measured gaps, our mean signed errors for s–p semiconductors and for insulators over 4.5 eV were: TASK +0.1 and −0.5 eV, mTASK +0.4 and +0.5, LAK −0.2 and −2.4, HLE17 −0.3 and −1.7, and r²SCAN −0.6 and −2.5. All were low for oxides with empty d shells, and TASK averaged −0.7 in oxides and fluorides. VASP gives the levels, and our own scripts find the band edges. Any check in GPAW calls Libxc through a wrapper of our own for LAK and HLE17, and makes some of its PAW files afresh.", "caveats": ["HLE17's authors scaled its exchange and correlation empirically, partly to match semiconductors' measured band gaps, and this crystal may have been among those used."]}, "values": {"band_gap_in_HLE17_in_eV": 1.28, "excess_of_the_least_direct_gap_over_the_band_gap_in_HLE17_in_eV": 0.08}, "structure": {"cell": {"a": 8.045, "c": 6.885}, "sites": [["Tl", "4c", 0, 0.5, 0], ["Cd", "2a", 0, 0, 0], ["Sn", "2b", 0, 0, 0.5], ["Se", "8i", 0.1739, 0.1739, 0.2655]], "relaxed_in": "r²SCAN+rVV10", "starting_structure": "a calculated one, made by putting other elements into a structure from the Materials Project or the Crystallography Open Database and relaxing it with the learned potential PET-OMat"}, "notes_on_the_results": {"notes": ["Band gap in HLE17, by VASP, on the structure that r²SCAN+rVV10 gave: 1.28 eV, indirect, from the zone-boundary point k = (1, 0, 0) to a point near k = (0.5, 0.5, 0.28). The least direct gap is 1.36 eV, at a point near k = (1, 0, 0.08). Here k is in the reciprocal axes of the conventional cell.", "Band gap in r²SCAN+rVV10 itself, by our DFT code in the ground state: 0.92 eV, direct, at the zone-boundary point k = (1, 0, 0)."]}, "run_times": {"this_calculation": ["VASP, HLE17 ground state and band-edge search (8 atoms, 5×5×5 k-mesh): 3.1 min on 16 vCPUs (AMD EPYC)."]}}